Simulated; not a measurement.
{"formula": "Rb", "space_group": "Im-3m", "property": "relaxed structure and ground state", "method": {"name": "r²SCAN+rVV10", "program": "dft", "in_general": "The crystal is relaxed with density functional theory in a plane-wave PAW code, using r²SCAN+rVV10, with spin. That is r²SCAN, a meta-GGA functional, with the nonlocal rVV10 term for dispersion forces. DFT starts from a learned potential's guess (PET-MAD or PET-OMat) where that lies near the starting structure, and from the starting structure too where the guess goes far. A few collinear magnetic orders are tried wherever a moment survives, and the relaxation keeps the starting symmetry unless such an order lowers it. All this is at 0 K, for perfectly ordered crystals, without zero-point energy, spin–orbit coupling or a Hubbard U."}, "values": {"volume_Å3_per_atom": 91.78, "density_g_per_cm3": 1.55, "formation_energy_eV_per_atom": 0.0, "cohesive_energy_eV_per_atom": 0.83, "band_gap_eV": 0.0, "magnetic_order": "none"}, "structure": {"cell": {"a": 5.683}, "sites": [["Rb", "2a", 0, 0, 0]], "relaxed_in": "r²SCAN+rVV10", "starting_structure": "a measured one from the Crystallography Open Database", "before_relaxation": {"space_group": "Im-3m", "cell": {"a": 5.609}, "sites": [["Rb", "2a", 0, 0, 0]]}}, "measured": ["Measured at 77 K: a = 5.609 Å (Kelly and Pearson, Canadian Journal of Physics, 1955; COD 9012877). The relaxed volume is 4.0% larger."], "notes_on_the_results": {"notes": ["Relaxed Rb: space group Im-3m, 1 atom in the primitive cell, 91.78 Å³ per atom, 1.55 g/cm³", "Neighbours: Rb has 8 Rb at 4.92 Å [cube].", "Formation energy: 0.000 eV per atom, from bcc Rb (space group Im-3m).", "Magnetism: no moments survive from a start with parallel spins. The first, coarse run had moments, which died in the relaxation.", "Band gap (r²SCAN+rVV10): none, so it is a metal. The density of states at the Fermi level, averaged over about 0.1 eV, is 0.84 per eV per atom."]}, "run_times": {"this_calculation": ["r²SCAN+rVV10 single point (1 atom, 5×5×5 k-mesh, spin-polarised): 8 s on 4 vCPUs (AMD EPYC).", "r²SCAN+rVV10 relaxation, 3 runs (1 atom): from 7 s (14×14×14 k-mesh, 2 steps) to 22 s (10×10×10 k-mesh, spin-polarised, 4 steps) on 4 vCPUs (AMD EPYC), summing to 48 s.", "r²SCAN+rVV10 single point with band energies (1 atom, 8×8×8 k-mesh, bands at 95 k-points): 3 s on 4 vCPUs (AMD EPYC).", "Together these used 3.9 vCPU-minutes."]}}